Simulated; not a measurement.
{"film": "amorphous InGaZnO₄", "defect": "an oxygen vacancy", "method": "Plane-wave PAW DFT in VASP 6.6.1, with the potentials In_d, Ga_d_GW, Zn, O and H, at 450 eV, in a periodic amorphous cell of about 72 metal atoms, made self-consistent at the one k-point (¼, ¼, ¼). Each run begins with a rough one in PBEsol, which in a charged cell gives a BRMIX warning, as it starts from neutral atoms. Every run is a single point at a structure that r²SCAN relaxed in our DFT code, in a cell that a learned potential had quenched. A defect's structure is a minimum from a search about one site. It needn't be the lowest there, nor its charge the stable one. The cell has one defect for about 100 O, and a uniform background cancels any charge. Its O are matched to the perfect film's by the least movement, which also names any vacant site, and a distance from the defect is from the nearest of that site and its H. r²SCAN and LAK are meta-GGAs, and HSE06 is a screened hybrid. A shift is a core electron's binding energy, as XPS sees it, less its element's mean in the perfect cell. An initial-state shift has no hole, and is that of the depth of r²SCAN's 1s level, for the metals too. A shift with the hole comes from the cost in total energy of taking an electron from one atom's O 1s, In 3d, Ga 2p or Zn 2p shell and out of the cell, while the valence electrons relax, without spin, and the atoms and the other core electrons are held. That cost less the 1s level's depth is set against its mean over eight O, or two atoms of that metal, drawn at random from the perfect cell, and the difference is added to the initial-state shift. A defect's cell is aligned with the perfect one on the levels of the half of the atoms that lie furthest from the defect. The atoms described are any hydroxyl's O, the nearest metal to any H on metal and, where electrons are trapped, the nearby metal or pair of metals whose spheres gain most s electrons in r²SCAN. Beside an H, those must also match the metals that hold the electrons in our DFT code. If that leaves no O or no metal, the most changed one is added, which is that within 4 Å whose 1s level the defect moves most, up or down. In, Ga and Zn count as bonded to O within 2.65, 2.35 and 2.5 Å, and to H within 2.45, 2.2 and 2.25, and H to O within 1.3.", "film's_making": "The film is modelled by 8 cubic, periodic and stoichiometric cells of 168 atoms, with no surface and no hydrogen of their own. A learned potential cooled each from a melt, at 10 K/ps from 1,900 to 700 K, at no pressure. r²SCAN relaxed the cells to zero pressure, though a cube keeps a shear stress of about 1 GPa, and aged them: it put a vacancy (neutral, and +2) or a proton at each O, or a hydride beside each metal atom, relaxed, undid that and relaxed again, and kept any form that was over 0.04 eV lower with no O–O or metal–metal bond. A wider search can still find lower ones. A sputtered or ALD film isn't made so, and its structure may differ.", "known_errors": "An initial-state shift can have the wrong sign beside a defect: in our first 450 or so defects, r²SCAN's hole added 0.4 to 1.0 eV at a hydroxyl, and took 0.3 to 1.0 eV from a metal with trapped electrons, 0.2 ± 0.1 from a hydride's metal and 0.1 ± 0.2 from an O beside a vacancy. Beside a charged defect that was alone, with no free carriers, the shifts would be roughly 0.2 eV higher for each positive charge and lower for each negative one, which can be 100% of them, and that isn't added. The few drawn atoms leave the zero of the shifts with a hole unsure by about 0.04 eV, or 8% of a shift of 0.5 eV. In five defects' cells, a cutoff of 600 eV or four k-points moved r²SCAN's shifts by at most 0.01 eV, or 2% of their mean size. Between gases, such shifts were within about 5% of those of PySCF with all electrons, though each metal had only two or three gases. No larger cell was tried, and no second code has repeated a film.", "lab_check": "Against hydroxyls' measured O 1s shifts in eight crystalline hydroxides and oxyhydroxides, r²SCAN's were 14% (0.16 eV) off on average, mostly too small, which passes our bar of 25%. LAK's and HSE06's were 12% off. In amorphous InGaZnO₄, ZnGa₂O₄ and ZnAl₂O₄, seven separations of O 1s from a metal's line, less the same in that metal's own oxide, were 92% (0.23 eV) off in r²SCAN, which misses that bar, though the sources themselves scatter by 0.1 to 0.3 eV. The shifts of metal–metal bonds in GaSe and InSe had the right sign and were 33% too small, but are too few for a test. No shift at a vacancy or a hydride was checked.", "series": "XPS shifts: oxygen vacancies in amorphous InGaZnO₄", "cell": {"name": "cell 8, site 155", "atoms_with_no_defect": "In24 Ga24 Zn24 O96", "side_Å": 12.92, "film's_density_g/cm³": 5.84}, "charge": "0", "metals_about_the_vacant_site_in_the_perfect_film": "In3Zn", "atoms_within_4_Å_of_the_defect_or_described_below,_by_their_numbers_in_this_cell,_xyz_in_Å": "the vacant site: 0.00 0.00 0.00; In 21: -0.16 0.64 -1.36; In 23: 1.63 -1.21 -0.24; In 8: -2.14 -1.14 0.03; Zn 65: -0.68 0.51 2.33; O 115: -2.30 0.94 -0.81; O 118: -1.29 -1.04 -2.14; O 112: 1.09 -0.38 2.45; O 160: -0.78 -2.70 -0.26; O 150: -0.11 2.76 -0.93; O 96: -1.17 2.24 1.66; Zn 67: 0.51 2.92 1.00; O 108: -2.36 -0.53 2.03; O 89: 2.27 2.05 1.48; O 155: 1.01 0.59 -3.21; O 106: 3.30 -0.19 -1.17; O 102: 1.52 -2.58 -1.99; Ga 31: -0.50 -2.78 -2.24; Zn 69: -2.22 2.84 -0.11; Zn 68: 3.38 1.53 -0.07; O 154: 2.72 -2.42 0.94; Ga 41: 2.33 0.92 2.93; O 86: 2.67 2.35 -1.68", "atoms": [{"line": "O 1s of atom 112", "is": "the most changed O within 4 Å", "neighbours_(and_how_many_O_each_metal_has)": "Ga at 1.86 Å (4 O), Zn at 1.99 Å (4 O), In at 2.14 Å (6 O)", "from_the_defect_Å": 2.71, "in_the_perfect_film": "Ga at 1.84 Å (4 O), Zn at 2.04 Å (5 O), In at 2.13 Å (6 O)", "moved_from_there_Å": 0.18, "initial-state_shift_in_r²SCAN_eV": 0.35, "of_which_the_change_from_the_perfect_film_eV": 0.31, "shift_with_the_hole_eV": {"r²SCAN": 0.11, "LAK": 0.1, "HSE06": 0.11}}, {"line": "In 3d of atom 21", "is": "a metal with a share of the trapped electrons", "neighbours": "O at 2.16, 2.17, 2.19 and 2.23 Å; nearest metal In at 2.81 Å", "from_the_defect_Å": 1.52, "in_the_perfect_film": "O at 2.12, 2.15, 2.16, 2.16, 2.20 and 2.21 Å; nearest metal Ga at 3.04 Å", "moved_from_there_Å": 0.75, "s_electrons_gained_in_r²SCAN": 0.13, "initial-state_shift_in_r²SCAN_eV": 0.43, "of_which_the_change_from_the_perfect_film_eV": 0.75, "shift_with_the_hole_eV": {"r²SCAN": -0.07, "LAK": -0.11, "HSE06": -0.07}}, {"line": "In 3d of atom 23", "is": "a metal with a share of the trapped electrons", "neighbours": "O at 2.01, 2.17 and 2.22 Å; nearest metal In at 2.81 Å", "from_the_defect_Å": 2.04, "in_the_perfect_film": "O at 2.00, 2.06, 2.13 and 2.22 Å; nearest metal Ga at 3.20 Å", "moved_from_there_Å": 0.13, "s_electrons_gained_in_r²SCAN": 0.11, "initial-state_shift_in_r²SCAN_eV": 0.08, "of_which_the_change_from_the_perfect_film_eV": 0.15, "shift_with_the_hole_eV": {"r²SCAN": -0.47, "LAK": -0.53, "HSE06": -0.49}}], "other_atoms_within_4_Å": {"columns": "the atom (and its neighbours), its distance from the defect in Å, its initial-state shift in r²SCAN, and the change in that from the perfect film, in eV", "rows": ["In 8 (5 O, was 6 O) 2.42 0.34 0.43", "Zn 65 (4 O, was 5 O) 2.48 0.44 0.42", "O 115 (In3Zn) 2.62 0.10 0.23", "O 118 (In2Ga2) 2.71 -0.20 -0.17", "O 160 (In2Ga) 2.82 -0.03 0.14", "O 150 (InGaZn2) 2.92 0.44 0.23", "O 96 (Zn4) 3.02 0.27 0.27", "Zn 67 (4 O) 3.13 0.27 0.12", "O 108 (In2Zn2) 3.16 0.19 0.27", "O 89 (GaZn3) 3.40 0.49 0.06", "O 155 (In2Ga2) 3.41 0.28 0.16", "O 106 (InGaZn) 3.51 -0.52 -0.13", "O 102 (In2GaZn) 3.59 0.03 -0.20", "Ga 31 (6 O, was 5 O) 3.61 0.08 -0.21", "Zn 69 (5 O) 3.61 0.24 0.07", "Zn 68 (4 O) 3.71 -0.41 0.10", "O 154 (In2Zn) 3.76 -0.62 0.00", "Ga 41 (4 O) 3.85 0.18 0.10", "O 86 (Ga2Zn) 3.94 -0.60 -0.01"]}, "initial-state_shifts_in_r²SCAN_of_the_cell's_95_O": {"mean_change_from_the_perfect_film_of_the_13_within_4_Å_eV": 0.09, "greatest_eV": {"here": 0.95, "at_the_same_sites_in_the_perfect_film": 0.99}, "number_over_+0.8_eV": {"here": 1, "at_the_same_sites_in_the_perfect_film": 1}}, "mean_seconds_for_one_hole_on_16_vCPUs,_with_the_last_two_starting_from_r²SCAN's_orbitals": {"the start in PBEsol": 204, "r²SCAN": 349, "LAK": 384, "HSE06": 2306}, "run_times": ["r²SCAN ground state, with core levels and field gradients, in VASP, 2 runs (167 to 168 atoms): 492 to 703 s each on 16 vCPUs (AMD EPYC).", "single points with a core hole in r²SCAN, then LAK, then HSE06, in VASP, 3 runs (167 atoms): 3,032 to 3,459 s each on 16 vCPUs (AMD EPYC, Intel Xeon).", "LAK ground state, with core levels and field gradients, in VASP (167 atoms): 578 s on 16 vCPUs (Intel Xeon).", "HSE06 ground state, with core levels and field gradients, in VASP (167 atoms): 2,010 s on 16 vCPUs (Intel Xeon)."]}